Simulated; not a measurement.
{"formula": "WCoPt14", "space_group": "P4/mmm", "property": "relaxed structure and formation energy", "method": {"name": "r²SCAN", "program": "our DFT code", "known_error": "On magnetic metals in our tests, it missed measured formation enthalpies by 0.08 eV per atom and volumes by 2% on average. Its competing phases and elements may have used any of our builds. Put on one zero, their energies agreed within 0.13 meV per atom in nine of ten, but about one magnetic run in fifty ended in another state."}, "notes": ["A learned potential took the relaxation's first steps, and DFT finished it. No distortion of lower symmetry was looked for, except any that an order of spins or orbitals brings, so the crystal may be unstable against one.", "The values with spin–orbit coupling rest on a further run, with no atom moved and the spins started along c. All the others leave it out. In our tests on six compounds, our DFT code and VASP differed by 0.01 eV per atom on average in the coupling's effect on the formation energy.", "The hull is built from a list of measured and predicted phases of these elements, in the same method. Most of those were relaxed by a learned potential and then loosely by DFT, which in a few left the potential's cell as it was.", "In our tests the cohesive energies of 22 transition metals missed by 0.4 eV per atom on average, and a compound carries its elements' errors in proportion.", "The states at the Fermi level are averaged over about 0.1 eV.", "A label such as Pt1 counts that element's sites, in the structure's order.", "The formation energy is relative to bcc W, ferromagnetic fcc Co (lower in r²SCAN than its usual form) and fcc Pt.", "Our list of phases has no other structure of this formula, so none was compared.", "r²SCAN puts the magnetic metals Cr, Fe and Co too low in energy beside many of their compounds, so one that has been made can seem unstable, most of all where that element is among its competing phases. In our tests, the formation energies of CoSb, Co₂P, Zr₂Co, HfCo₂, FeGe, FeSi and Cr₃Si lay about 0.1 to 0.2 eV per atom above measured ones, but those of Pt's alloys with Cr or Fe (CrPt₃, FePt, FePt₃ and Fe₃Pt) lay about as far below.", "r²SCAN can give a metal moments that are too large, or that the real one lacks, and can choose the wrong order."], "structure": {"cell": {"a": 5.533, "c": 7.889}, "sites": [["W", "1a", 0, 0, 0], ["Co", "1c", 0.5, 0.5, 0], ["Pt", "1b", 0, 0, 0.5], ["Pt", "1d", 0.5, 0.5, 0.5], ["Pt", "2e", 0, 0.5, 0.5], ["Pt", "2f", 0, 0.5, 0], ["Pt", "8r", 0.2493, 0.2493, 0.2409]], "relaxed_in": "r²SCAN", "before_relaxation": {"source": "a calculated one from the Alexandria database", "space_group": "P4/mmm", "cell": {"a": 5.606, "c": 7.841}, "sites": [["W", "1a", 0, 0, 0], ["Co", "1c", 0.5, 0.5, 0], ["Pt", "1b", 0, 0, 0.5], ["Pt", "1d", 0.5, 0.5, 0.5], ["Pt", "2e", 0, 0.5, 0.5], ["Pt", "2f", 0, 0.5, 0], ["Pt", "8r", 0.2499, 0.2499, 0.2412]]}}, "values": {"formation_energy_eV_per_atom": -0.134, "energy_above_hull_meV_per_atom": 22, "cohesive_energy_eV_per_atom": 5.9, "band_gap_eV": 0.0, "states_at_fermi_level_per_eV_per_atom": 0.99, "unenhanced_sommerfeld_coefficient_mJ_per_K2_per_mol_of_atoms": 2.33, "density_g_per_cm3": 20.45, "volume_Å3_per_atom": 15.09, "magnetic_order": "antiferromagnetic", "kind_of_order_is_decided_in_this_method": true, "net_moment_μB_per_formula_unit": 0.0, "formation_energy_with_spin_orbit_eV_per_atom": -0.122, "band_gap_with_spin_orbit_eV": 0.0, "states_at_fermi_level_with_spin_orbit_per_eV_per_atom": 0.95, "dimensions_of_bonding": 3, "is_polar": false, "nearest_neighbours_Å": {"W–Pt": 2.72, "Co–Pt": 2.73, "Pt–Pt": 2.73}, "neighbours": {"W": "12 Pt (8 at 2.72 and 4 at 2.77 Å) [cuboctahedron]", "Co": "12 Pt (8 at 2.73 and 4 at 2.77 Å) [cuboctahedron]", "Pt1, Pt2 and Pt3": "12 Pt at 2.77 to 2.83 Å [cuboctahedron]", "Pt4": "8 Pt at 2.73 Å, 2 W at 2.77 Å and 2 Co at 2.77 Å [cuboctahedron]", "Pt5": "1 W at 2.72 Å, 10 Pt at 2.73 to 2.83 Å and 1 Co at 2.73 Å [cuboctahedron]"}, "shortest_distances_of_other_pairs_Å": {"W–Co": 3.91}, "lowest_mixture_of_other_formulas": [{"formula": "WPt8", "space_group": "I4/mmm", "share_of_atoms": 0.562, "formation_energy_eV_per_atom": -0.208, "structure_is_from": "OQMD"}, {"formula": "CoPt8", "space_group": "I4/mmm", "share_of_atoms": 0.312, "formation_energy_eV_per_atom": -0.078, "structure_is_from": "OQMD"}, {"formula": "Co2Pt7", "space_group": "Fmmm", "share_of_atoms": 0.125, "formation_energy_eV_per_atom": -0.123, "structure_is_by_analogy": true}], "energy_above_that_mixture_meV_per_atom": 22}, "run_times": {"relaxation_and_ground_state": ["The learned potential PET-OMat, first guess at the structure, which DFT may not use (16 atoms): 13 s on 4 vCPUs (AMD EPYC).", "Our DFT code, r²SCAN single point, 4 runs (16 atoms): from 29 s (36 k-points, spin-polarised) to 34 s (192 k-points, spin-polarised, light settings) on 4 vCPUs (Intel Xeon), summing to 2.2 min.", "Our DFT code, r²SCAN single point, 10 runs (spin-polarised): from 13 s (16 atoms, 250 k-points, light settings) to 1.9 min (32 atoms, 432 k-points) on 16 vCPUs (Intel Xeon), summing to 8.5 min.", "Our DFT code, r²SCAN relaxation, 3 runs (spin-polarised): from 27 s (16 atoms, 150 k-points, 5 steps) to 2.1 min (32 atoms, 432 k-points, 4 steps) on 16 vCPUs (Intel Xeon), summing to 4.0 min.", "Our DFT code, r²SCAN single point with band energies (32 atoms, 432 k-points, bands at 61 k-points, spin-polarised): 1.9 min on 16 vCPUs (Intel Xeon).", "Our DFT code, r²SCAN single point with density of states (32 atoms, 75 k-points, 600-point k-mesh for the density of states, spin-polarised): 79 s on 16 vCPUs (Intel Xeon).", "Our DFT code, r²SCAN+SOC single point with density of states (32 atoms, 75 k-points, 600-point k-mesh for the density of states): 5.9 min on 16 vCPUs (Intel Xeon).", "Together these used 5.9 vCPU-hours."]}}